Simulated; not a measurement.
{"formula": "Ca2PoI2", "space_group": "P-3m1", "property": "spin–orbit splittings at the band edges", "method": {"name": "r²SCAN with spin–orbit coupling", "program": "dft", "known_error": "In our tests on 11 semiconductors with no atom heavier than tellurium, r²SCAN's split-off energies were typically 5% under the measured ones (in Carrier and Wei, arXiv:cond-mat/0403409), while its gaps are usually too narrow, and its spin splittings have had only one test against measurement (Sakano et al., arXiv:1205.3005)."}, "notes": ["The bands, and so the gap, were made self-consistent with spin–orbit coupling, with no atom moved.", "The crystal has an inversion, which with time reversal keeps every level twofold, so no band's spins are split.", "The remaining notes are on the crystal's structure and ground state.", "Nearly all the compounds of Po from which the hull is built are copies of like elements' compounds, so a missing competing phase is likelier than usual.", "Without spin–orbit coupling, the gap in r²SCAN+rVV10 of a compound of Pb, Bi or Po can be far wider than the real one, as it is in PbTe and Bi₂Te₃.", "With spin–orbit coupling a gap in r²SCAN+rVV10 is usually too narrow, so it needn't be nearer the real one than the gap without."], "structure": {"cell": {"a": 4.535, "c": 10.709}, "sites": [["Ca", "2d", "1/3", "2/3", 0.1782], ["Po", "1a", 0, 0, 0], ["I", "2d", "1/3", "2/3", 0.6604]], "relaxed_in": "r²SCAN+rVV10", "starting_structure": "a guess, made by putting other elements into another crystal's structure, with its cell estimated from like compounds, by learned potentials and a fit to DFT's volumes"}, "values": {"r²SCAN_gap_without_the_coupling_eV": 2.63, "r²SCAN_gap_with_the_coupling_eV": 1.96, "valence_top_at": "Γ", "conduction_bottom_at": "M", "valence_spin_splitting_meV": 0, "valence_spin_splitting_coefficient_α_eV_Å": 0, "conduction_spin_splitting_meV": 0, "conduction_spin_splitting_coefficient_α_eV_Å": 0}, "ground_state": {"method": "r²SCAN+rVV10", "program": "dft", "energy_above_hull_meV_per_atom": 5, "magnetic_order": "none"}, "notes_on_the_results": {"notes": ["Without the coupling, the valence edge at Γ has three levels within 377 meV. With it, the second pair of levels there lies 399 meV lower than the first, and the third 1.97 eV lower. The closest fit to one threefold level has a split-off energy of 1.75 eV. That doesn't count as a value, since levels so far apart may be unrelated, and fit by chance.", "Without the coupling, the conduction edge isn't a threefold level that lies clear of the other bands, so it gets no split-off energy.", "The remaining notes are on the crystal's structure and ground state.", "The crystal's relaxation began in space group C2/m with 5 atoms in the primitive cell, and ended within 0.03 Å of the higher symmetry of space group P-3m1."]}, "run_times": {"this_property": ["r²SCAN single point, 2 runs (5 atoms): 9 s (50 k-points) and 21 s (192 k-points) on 4 vCPUs (Intel Xeon).", "r²SCAN single point with band energies, 2 runs (5 atoms, 50 k-points): 11 s (bands at 17 k-points) and 21 s (bands at 102 k-points) on 4 vCPUs (Intel Xeon).", "r²SCAN+SOC single point with band energies (5 atoms, 50 k-points, with a search for the band edges over many further k-points): 3.4 min on 16 vCPUs (Intel Xeon).", "Together these used 58 vCPU-minutes."]}}